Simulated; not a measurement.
{"formula": "La3Ta2N6", "space_group": "I4/mmm", "property": "electron–phonon coupling and superconductivity", "method": {"name": "Harmonic phonons and their coupling to the electrons by linear response in r²SCAN, without spin–orbit coupling, and then the isotropic Eliashberg equations, with an assumed μ* of 0.13, the conventional value (arXiv:cond-mat/9604124), which we take at the phonons' root mean square energy", "program": "dft", "known_error": "In our tests on 39 superconductors it gave 0.3 to 5.5 times the measured transition temperature, and typically 1.3 times, on 20 its λ was typically 1.5 times the value inferred from experiment, and a few metals that hardly superconduct, or don't, got transitions of up to 12 K."}, "notes": ["The mesh of phonons stands for a supercell 12 Å wide. The electrons' smearing of 0.4 eV, with which the phonons were calculated, can hide a weak charge-density wave. For the sums over the Fermi surface, the phonons and their coupling were interpolated onto a much denser mesh.", "Spin–orbit coupling is left out, which may matter with Ta.", "A transition temperature of zero means that none was found down to 0.1 K.", "Our own script gets the gap at 0 K, which is Δ and not 2Δ, from the isotropic transition by Mitrović's fit, the coherence length from that gap, and the penetration depth from λ and the plasma energy, as means over directions for a crystal without defects."], "caution": "Some of these results are doubtful; see the notes after them.", "structure": {"cell": {"a": 4.07, "c": 20.177}, "sites": [["La", "2a", 0, 0, 0], ["La", "4e", 0, 0, 0.1805], ["Ta", "4e", 0, 0, 0.3988], ["N", "4e", 0, 0, 0.3024], ["N", "8g", 0, 0.5, 0.0861]], "relaxed_in": "r²SCAN", "starting_structure": "a measured one from the Crystallography Open Database"}, "values": {"electron_phonon_coupling_lambda": 0.38, "lambda_by_the_element_that_moves": {"La": 0.12, "Ta": 0.07, "N": 0.19}, "three_lowest_branches_share_of_lambda_percent": 12, "most_strongly_coupled_share_of_the_zone_that_gives_half_of_lambda_percent": 36, "superconducting_temperature_K": 0.28, "superconducting_temperature_at_other_mu_star_K": {"0.10": 0.74, "0.16": 0}, "superconducting_temperature_anisotropic_K": 0.38, "superconducting_temperature_by_mcmillans_formula_K": 0.35, "superconducting_temperature_by_allen_and_dynes_formula_K": 0.36, "superconducting_gap_meV": 0.043, "london_penetration_depth_nm": 82, "coherence_length_nm": 2300, "sommerfeld_coefficient_with_phonon_enhancement_mJ_per_K2_per_mol_of_formula_units": 4.1, "states_of_both_spins_at_fermi_level_per_eV_per_atom": 0.11, "plasma_energy_eV": 2.8, "root_mean_square_fermi_speed_1e6_m_per_s": 0.64, "coupling_weighted_logarithmic_mean_phonon_energy_meV": 25, "coupling_weighted_root_mean_square_phonon_energy_meV": 37, "lambda_times_mean_square_phonon_energy_meV2": 530, "phonon_energy_below_which_half_of_lambda_lies_meV": 28, "highest_phonon_energy_meV": 110}, "ground_state": {"method": "r²SCAN", "program": "dft", "energy_above_hull_meV_per_atom": 0, "magnetic_order": "none"}, "notes_on_the_results": {"notes": ["The density of states is averaged over much less than 0.1 eV, and a mean over that range differs from it.", "The anisotropic transition temperature is from equations that let the gap vary over the Fermi surface, and follow the density of states away from the Fermi level. At a quarter of that temperature, the middle 90% of the states at the Fermi level have gaps of 0.049 to 0.063 meV, a spread of 24% of their mean. With a transition under 1 K, that spread is unsure, and isn't among the values.", "With an eighth of the points on the mesh for the Fermi surface, λ comes out 5% higher, and the transition 0.1 K higher. The full mesh's density of states is within 3% of the converged one. The phonons' own mesh wasn't refined. The phonons were calculated directly at none of the wavevectors that would double the primitive cell, so an instability there could be missed."]}, "run_times": {"this_property": ["r²SCAN single point, 2 runs (11 atoms): 6 s (64 k-points) and 8 s (576 k-points) on 4 vCPUs.", "r²SCAN relaxation (11 atoms, 243 k-points, 3 steps): 13 s on 4 vCPUs (Intel Xeon 6975P-C).", "r²SCAN DFPT electron–phonon coupling with its ground state, Boltzmann resistivity and Eliashberg equations (11 atoms, 243 k-points, 9-point q-mesh, 4,608-point fine k- and q-mesh): 52 min on 60 vCPUs (Intel Xeon).", "Together these used 52 vCPU-hours."]}}